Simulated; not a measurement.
{"formula": "WMo2Al8", "space_group": "C2/m", "property": "Bader charges", "method": {"name": "r²SCAN, with Bader's analysis of the density", "program": "our DFT code", "known_error": "In our tests on over 100 crystals, our DFT code's and VASP's mean charges of an element differed by 0.01 e in the median, and by about 0.3 e at most, in perchlorates, where our DFT code's match a calculation with all the electrons."}, "notes": ["Sites are numbered by element in the order of the structure's list, and are given only where an element's atoms differ by 0.05 e or more.", "A Bader charge is not an oxidation state: in a salt it's usually smaller, and in an alloy it also counts how the atoms share the space.", "Our own script averages the atoms' charges, and gives any maximum of the density on a bond between two like atoms of a non-metal or metalloid to those atoms.", "Electrons between the atoms, as in an electride, count as an atom's unless the density has a maximum there.", "The values leave out spin–orbit coupling."], "caution": "The crystal's structure or ground state is in some doubt; see the notes after the results.", "values": {"mean_charges_e": {"W": -3.52, "Mo": -2.63, "Al": 1.1}, "charges_of_unlike_sites_e": {"Al1": 1.07, "Al2": 1.2, "Al3": 0.83, "Al4": 1.28}, "mean_basin_volumes_Å3": {"W": 32.0, "Mo": 27.7, "Al": 9.6}}, "structure": {"cell": {"a": 9.154, "b": 3.639, "c": 10.026, "beta": 100.98}, "sites": [["W", "2a", 0, 0, 0], ["Mo", "4i", 0.0953, 0, 0.6592], ["Al", "4i", 0.1859, 0, 0.2768], ["Al", "4i", 0.2726, 0, 0.9103], ["Al", "4i", 0.3679, 0, 0.5419], ["Al", "4i", 0.4609, 0, 0.1807]], "relaxed_in": "r²SCAN", "starting_structure": "a calculated one from the Open Quantum Materials Database"}, "ground_state": {"method": "r²SCAN", "program": "our DFT code", "energy_above_hull_meV_per_atom": 1, "magnetic_order": "none"}, "notes_on_the_results": {"notes": ["The remaining notes are on the crystal's structure and ground state.", "The ground state's bands, in r²SCAN, touch or overlap only slightly, and that functional can close a real gap."]}, "run_times": {"this_property": ["Our DFT code, r²SCAN single point with Bader charges (11 atoms, 540 k-points): 28 s on 16 vCPUs (AMD EPYC)."]}}